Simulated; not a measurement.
{"formula": "Sr4CaO5", "space_group": "I4/m", "property": "vacancy", "of": {"defect": "O vacancy", "site": ["O", "2b", 0, 0, 0.5], "charge": 0}, "method": {"name": "r²SCAN supercell, relaxed in a fixed cell", "program": "dft", "known_error": "In 25 pure metals the vacancy's energy was 0.3 eV from the measured one on average and up to 1.1 eV off, and O's in twelve oxides 0.8 eV and up to 1.9; no alloy or metallic compound was checked, and of magnetic compounds only two oxides, whose O vacancies were 0.3 and 0.9 eV too high."}, "notes": ["It is in a supercell of 80 atoms that repeats every 11.4 Å.", "In the compound the chemical potential of O is at most its element's, and wherever it is lower, the vacancy costs less by as much.", "Only the neutral defect was calculated, though in a crystal with a gap a charged one may cost less.", "An element's sites are numbered in the order in which the structure lists them.", "The remaining notes are on the crystal's structure and ground state.", "The gap in r²SCAN is typically 20 to 30% too narrow, by our tests."], "structure": {"cell": {"a": 8.044, "c": 5.101}, "sites": [["Sr", "8h", 0.2021, 0.3995, 0], ["Ca", "2a", 0, 0, 0], ["O", "2b", 0, 0, 0.5], ["O", "8h", 0.0952, 0.7102, 0]], "relaxed_in": "r²SCAN", "starting_structure": "a calculated one from the Alexandria database"}, "values": {"formation_energy_with_its_atom_put_in_its_element_eV": 6.9, "the_same_with_no_atom_moved_eV": 7.05, "element_as": "O₂ molecules", "change_of_net_moment_muB": 0.0}, "ground_state": {"method": "r²SCAN", "program": "dft", "energy_above_hull_meV_per_atom": 20, "magnetic_order": "none"}, "notes_on_the_results": {"notes": ["Of the sites that DFT relaxed, the cheapest is O1.", "Relaxing moves the nearest atoms: 4 Sr by 0.05 Å outwards; 2 Ca by 0.12 Å outwards.", "The crystal's gap in r²SCAN is 3.87 eV, and the vacancy leaves 2.0 electrons in it, about 3.2 eV above the valence band.", "A learned potential (PET-OMat) gave DFT its first guesses, and found no other low minimum by pushing the atoms around this vacancy. Also relaxed: O2, 0.05 eV higher (its largest move is Ca's 0.10 Å and its highest filled level lies about 3.2 eV above the valence band)."]}, "run_times": {"this_property": ["The learned potential PET-OMat, relaxations of a supercell with a vacancy (79 atoms, 2 defect positions): 25 s on 16 vCPUs (AMD EPYC).", "r²SCAN relaxation in a fixed cell, 2 runs (79 atoms, 9 k-points, 5 steps): 59 s to 2.6 min each on 4 vCPUs (Intel Xeon 6975P-C).", "r²SCAN relaxation in a fixed cell (80 atoms, 9 k-points, 4 steps): 31 s on 16 vCPUs (Intel Xeon).", "r²SCAN single point, 4 runs (79 atoms, 9 k-points): from 19 s to 2.1 min (both of those: spin-polarised) on 16 vCPUs, summing to 4.2 min.", "r²SCAN single point, 5 runs: from 13 s (10 atoms, 128 k-points) to 2.0 min (79 atoms, 9 k-points, spin-polarised) on 4 vCPUs (Intel Xeon), summing to 4.2 min.", "r²SCAN single point (79 atoms, 16 k-points): 4 s on one H100 GPU.", "Together these used 1.9 vCPU-hours and 4 s of an H100.", "Its runs, timed or not, include those on the perfect crystal, but not any shared ones behind its element's energy."]}}